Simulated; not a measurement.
{"formula": "BaFe2S4", "space_group": "I4/m", "property": "magnetocrystalline anisotropy and orbital moments", "method": {"name": "r²SCAN with spin–orbit coupling, in the projected form, by second variation", "program": "dft", "known_error": "On insulators with first-row d³ or high-spin d⁵ ions in our tests, it missed the measured anisotropy by up to 0.35 meV per magnetic atom. On eight of those in the DFT code, second variation missed by up to 0.13 meV, which was half of that crystal's measured value, and gave the wrong sign for one with a tiny anisotropy. r²SCAN has no unique form for spins that can tilt. On 60 random magnets with small cells, in the DFT code but with older PAW data and coarser k-meshes, the spin–orbit part in its multicollinear form, which we trust less, differed from the projected form's by a median of 21%, and had the other sign for 6. In the projected form, second variation came within 10% of self-consistent runs for 56 of the 58 of those that had both."}, "notes": ["The anisotropy is for 0 K, and includes the dipolar energy. We haven't tested the orbital moments against measurements.", "The remaining notes are on the crystal's structure and ground state.", "A real form can lie above another if it is made at high pressure or temperature. DFT can also misrank two forms, as r²SCAN puts rutile above anatase, and hcp Co above bcc.", "r²SCAN can choose the wrong magnetic order, or give one to a crystal that really has none."], "caution": "Some of these results are doubtful; see the notes after them.", "structure": {"cell": {"a": 7.752, "c": 5.351}, "sites": [["Ba", "2a", 0, 0, 0], ["Fe", "4d", 0, 0.5, 0.25], ["S", "8h", 0.1945, 0.3801, 0]], "relaxed_in": "r²SCAN", "starting_structure": "a calculated one from the Materials Project"}, "values": {"anisotropy_constant_MJ_per_m3": -0.11, "anisotropy_energy_meV_per_magnetic_atom": -0.057, "easy_plane_at_right_angles_to": "c", "direction_is_clear_of_the_known_error": false, "orbital_moments_μB": {"spins along c": {"Fe": 0.036}, "spins along a": {"Fe": 0.033}}}, "ground_state": {"method": "r²SCAN", "program": "dft", "energy_above_hull_meV_per_atom": 9, "magnetic_order": "antiferromagnetic"}, "notes_on_the_results": {"notes": ["In the calculated order, spins are opposed in all of the Fe–Fe pairs at 2.68 Å. The real crystal's pattern can be another.", "Spin–orbit coupling is added to the collinear state by second variation. In r²SCAN the spin moments within atomic spheres are Fe ±3.17 μB. Without spin–orbit coupling, and on a rough k-mesh, the gap is about 1.3 eV.", "The spins come out lying in the plane at right angles to c. Along c they cost 0.057 meV per magnetic atom more, so K = −0.114 MJ/m³, to within about 0.008 from the k-points and their smearing. In our tests on insulators semilocal functionals have missed by as much as this K, so which direction is easiest is in some doubt.", "In meV per magnetic atom, the energy along a less that along c is made of +0.018 from spin–orbit coupling in second variation and −0.075 from the dipolar fields between the atoms (without a sample's shape). Half the change in each element's spin–orbit energy is Ba −0.002, Fe +0.035, S −0.018. That splits what two elements cause together equally between them, and would add up to the first part if second order were exact.", "Orbital moments are means over a site's atoms, projected on orthogonalised (Löwdin) atomic orbitals, in second variation, and positive where parallel to the atom's spin.", "The dipolar part is summed over the spin density of the run without spin–orbit coupling. It leaves out each atom's field on itself, taking an atom to be all the points that lie nearest to it. With touching spheres as the atoms, it would be −0.076 meV per magnetic atom, in place of −0.075.", "In its projected form, r²SCAN sees the spin density only along the direction that is being tested, so a tilt of the spins away from that direction has no exchange field.", "The finest k-mesh has 648 points, with a smearing of 0.05 eV. The directions are compared by their free energies at that smearing. The PAW data and the cutoff, of 561 eV, are the defaults of the DFT code.", "The remaining notes are on the crystal's structure and ground state.", "The crystal lies 9 meV per atom above another structure of this formula, one from the Materials Project in space group I422.", "Without a U, the gap in r²SCAN of a compound with moments on an open d shell can be several times too narrow."]}, "run_times": {"this_property": ["r²SCAN single point (7 atoms, 81 k-points, spin-polarised): 12 s on 4 vCPUs (Intel Xeon).", "NumPy and SciPy, dipolar sum over the spin density: 5 s on 4 vCPUs (Intel Xeon).", "r²SCAN single point with force-theorem magnetic anisotropy, continued from the converged state (7 atoms, 81 k-points, 648-point k-mesh for the non-self-consistent bands, spin-polarised): 1.7 min on 4 vCPUs (Intel Xeon).", "Together these used 8.1 vCPU-minutes."]}}